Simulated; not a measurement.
{"formula": "La3RhPt2In3", "space_group": "P-62m", "property": "optical response and colour of a metal", "method": {"name": "r²SCAN", "program": "dft", "known_error": "In our tests on 21 metals, its reflectance near 633 nm missed the measured one by 4 percentage points in the median, but by 19 to 28 in copper, TiN and AuAl₂, and in an earlier test by 38 in VN."}, "notes": ["The spectrum is that of independent particles, without local fields or spin–orbit coupling. The free electrons' damping isn't calculated, but taken as 0.1 eV. The transitions between bands are smeared by 0.1 eV, and their lifetimes, which would smooth peaks and dips, are left out.", "A reflectance is a flat surface's at normal incidence, and the colour is that of its mirror reflection in daylight. They and ε are means over polarisations. The film is free-standing and has that mean ε, and the sunlight is AM1.5G. The sphere is far smaller than the wavelength, and a value for a range is a mean over photon energy.", "r²SCAN misplaces the f levels of La, so the transitions from or to them are unreliable.", "The lowest plasmon is taken as the first energy at which ε₁ rises through zero with an ε₂ under 2, or under 5 if that zero is sharp. The strongest peak of energy loss can lie far higher. Over 8 eV ε₁ often grazes zero, so the plasmon can be many eV wide, and another zero could have counted. Its energy hasn't been tested against measurement."], "values": {"unscreened_plasma_energy_of_free_electrons_eV": 3.5, "least_unscreened_plasma_energy_over_polarisations_eV": 3.28, "polarisation_of_plasmon_and_onset": "along c", "lowest_plasmon_eV": 12.63, "interband_onset_eV": null, "reflectance_percent": {"450 nm": 45, "550 nm": 44, "633 nm": 54, "650 nm": 54}, "permittivity_at_633_nm": {"ε1": -1.2, "ε2": 18}, "interband_ε2": {"0.5 eV": 75, "0.75 eV": 34, "1 eV": 24, "1.25 eV": 21, "1.5 eV": 18, "2 eV": 17, "3 eV": 12, "5 eV": 8.2}, "plasmonic_quality_−ε1/ε2_at_633_nm": 0.07, "colour_CIELAB": {"L*": 75, "a*": 6, "b*": 3, "C*": 7}, "sunlight_absorbed_by_an_opaque_piece_percent": 45, "daylight_through_a_10_nm_film_percent": 32, "width_of_hyperbolic_range_eV": 0.0, "absorption_of_a_small_sphere_in_water_um2_per_um3": {"400 to 700 nm": 18, "700 to 1350 nm": 6.8}, "mean_interband_ε2_from_800_to_2500_nm": 30}, "structure": {"cell": {"a": 7.765, "c": 4.106}, "sites": [["La", "3f", 0.4135, 0, 0], ["Rh", "1a", 0, 0, 0], ["Pt", "2d", "1/3", "2/3", 0.5], ["In", "3g", 0.7585, 0, 0.5]], "relaxed_in": "r²SCAN", "starting_structure": "a calculated one from the Open Quantum Materials Database"}, "ground_state": {"method": "r²SCAN", "program": "dft", "energy_above_hull_meV_per_atom": 0, "magnetic_order": "none"}, "notes_on_the_results": {"notes": ["The free electrons' plasma energy is 3.50 eV (3.3 across c and 3.9 along c). The plasmon is given for light polarised along c, where the crystal conducts best. That polarisation's ε₁ first rises through zero at 1.32 eV, but with an ε₂ of 13 that is too damped to count as a plasmon. The lowest zero that is sharp, or has little loss, is the plasmon at 12.63 eV.", "For light polarised along c, the ε₂ of the transitions between bands is already over 1 at 0.3 eV, the lowest energy that is looked at, so no onset is given. A clear window, in which it stays under 1 just above the plasmon, is looked for only where the plasmon lies under 5 eV.", "At 633 nm, by axis, ε is 0.73 + 19i across c and −5.0 + 15i along c. Depending on the polarisation, it reflects 52% across c and 57% along c, a contrast of 4 points by the unrounded values.", "The absorption of a small sphere of it in water has no strong, clear peak between 0.5 and 5 eV, but rises to 65 μm² per μm³ by 5 eV. The sphere's plasmon needs ε₁ near −3.5 and a small ε₂.", "From 2.47 eV to 2.86 eV, ε₁ is negative for one polarisation and positive for another, and that is the widest of several such stretches. But to count as hyperbolic it has to be larger in size than ε₂ in both, and no such range is 0.05 eV wide. Within that stretch it comes nearest at 2.60 eV, where ε is −1.3 + 13i across c and 3.7 + 13i along c."]}, "run_times": {"this_property": ["r²SCAN single point with independent-particle optics (9 atoms, 396 k-points, 112 empty bands, k·p interpolation between the k-points): 78 min on 4 vCPUs (AMD EPYC)."]}}